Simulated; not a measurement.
{"formula": "Cd2V2O7", "space_group": "C2/m", "property": "effective masses", "method": {"name": "r²SCAN without spin–orbit coupling or phonons, as the bare bands' conductivity masses, averaged over each edge's carriers at 300 K", "program": "The DFT code and BoltzTraP2 26.3.1", "known_error": "In our tests against HSE06 with spin–orbit coupling, r²SCAN's mean masses were 8% off for the electrons of 12 semiconductors and 13% off for the holes of nine, which were mostly too light."}, "notes": ["A carrier's mass is the harmonic mean over directions.", "The distance to the next band is the least at one k-point, among the states within 0.1 eV of the edge.", "Coordinates of k are in the reciprocal axes of the conventional cell.", "The remaining notes are on the crystal's structure and ground state.", "In our tests on thirteen oxides of pentavalent V, the gap in r²SCAN was from 13% narrower than the measured one to 30% wider, and more often wider."], "values": {"electron_mass_mₑ": 1.8, "electron_masses_by_direction_mₑ": {"at 31° from a": 1.2, "at 31° from the normal to the ab plane": 1.9, "along b": 3.0}, "electron_density_of_states_mass_mₑ": 2.8, "effective_density_of_conduction_states_at_300_K_per_cm3": 1.2e+20, "conduction_bottom_at": "near k = (0.5, 0.01, −0.21)", "distance_to_the_next_conduction_band_eV": 0.34, "hole_mass_mₑ": 2.2, "hole_masses_by_direction_mₑ": {"at 23° from the normal to the ab plane": 1.1, "along b": 3.7, "at 23° from a": 6.9}, "hole_density_of_states_mass_mₑ": 3.4, "effective_density_of_valence_states_at_300_K_per_cm3": 1.6e+20, "valence_top_at": "zone-boundary point k = (0, 0, 0.5)", "distance_to_the_next_valence_band_eV": 0.19}, "structure": {"cell": {"a": 7.049, "b": 9.028, "c": 4.991, "beta": 103.09}, "sites": [["Cd", "4g", 0, 0.3059, 0], ["V", "4i", 0.2267, 0, 0.4083], ["O", "2c", 0, 0, 0.5], ["O", "4i", 0.3949, 0, 0.7113], ["O", "8j", 0.2376, 0.1552, 0.2203]], "relaxed_in": "r²SCAN", "starting_structure": "a calculated one from the Materials Project"}, "ground_state": {"method": "r²SCAN", "program": "dft", "energy_above_hull_meV_per_atom": 0, "magnetic_order": "none"}, "run_times": {"this_property": ["r²SCAN single point with band energies, 2 runs (11 atoms, 60 k-points): 4 s (bands at 1 k-point) and 13 s (bands at 109 k-points) on 4 vCPUs (AMD EPYC).", "r²SCAN single point with band energies, 4 runs (11 atoms, 60 k-points): from 7 s to 11 s (both of those: bands at 320 k-points) on 16 vCPUs (AMD EPYC), summing to 36 s.", "BoltzTraP2, band interpolation and Boltzmann transport (11 atoms, 5 bands, 611 irreducible k-points): 10 s on 4 vCPUs (Intel Xeon).", "Together these used 11 vCPU-minutes."]}}